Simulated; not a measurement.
{"formula": "ZnIn2SnF6", "space_group": "R-3", "property": "band gap under pressure", "method": {"name": "r²SCAN, from cells of slightly less and more volume with the shape and atoms relaxed, at 0 K", "program": "dft", "known_error": "In our tests of r²SCAN on nine mostly stiff crystals without moments, the gap's dE/d ln V was on average 1.0 eV from the measured one and its dE/dP 7 meV per GPa, though a soft crystal's error per GPa can be many times that."}, "notes": ["The slopes leave out spin–orbit coupling, which can change them.", "The remaining notes are on the crystal's structure and ground state.", "The gap of a halide in r²SCAN is typically 25 to 35% too narrow, by our tests."], "structure": {"cell": {"a": 6.589, "c": 12.777}, "sites": [["Zn", "3a", 0, 0, 0], ["In", "6c", 0, 0, 0.2426], ["Sn", "3b", 0, 0, 0.5], ["F", "18f", 0.0506, 0.2561, 0.1046]], "relaxed_in": "r²SCAN", "starting_structure": "a calculated one from the Alexandria database"}, "values": {"gap_slope_with_pressure_meV_per_GPa": -69.1, "gap_slope_with_log_volume_eV": 3.27, "least_direct_gap_slope_with_log_volume_eV": 2.67, "hydrostatic_bulk_modulus_GPa": 47.3}, "ground_state": {"method": "r²SCAN", "program": "dft", "energy_above_hull_meV_per_atom": 113, "band_gap_eV": 2.22, "band_gap_with_spin_orbit_eV": 2.19, "magnetic_order": "none"}, "notes_on_the_results": {"notes": ["With 2% less and more volume (steps of 0.02 in ln V), and the shape and atoms relaxed, the pressure changes by +1.01 and −0.88 GPa, which is a bulk modulus of 47.3 GPa. Each 1% of volume changes a by 0.37% and c by 0.26%.", "The r²SCAN gap changes by −66 meV when squeezed and by +65 meV when stretched, so dE/d ln V is 3.27 eV and dE/dP is −69.1 meV per GPa.", "The least direct gap changes by −55 meV when squeezed and by +52 meV when stretched, so its dE/d ln V is 2.67 eV and its dE/dP is −56.5 meV per GPa."]}, "run_times": {"this_property": ["r²SCAN relaxation in a fixed cell, 5 runs (10 atoms, 7×7×7 k-mesh): from 7 s (1 step) to 12 s (4 steps) on 16 vCPUs (AMD EPYC), summing to 50 s.", "r²SCAN single point with band energies, 3 runs (10 atoms, 4×4×4 k-mesh, bands at 48 k-points): 8 to 10 s each on 4 vCPUs (AMD EPYC), summing to 26 s.", "Together these used 15 vCPU-minutes."]}}